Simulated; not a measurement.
{"formula": "La6Ti3S14", "space_group": "P3", "property": "orbital make-up of the electronic states", "method": {"name": "r²SCAN, with Löwdin's projections of the states", "program": "our DFT code", "known_error": "In our tests on 61 crystals, our DFT code and VASP agreed within 0.05 eV on a centre and 1 point on a share nine times in ten, but another choice of orbitals often changes a share by 10 to 60% of itself, and typically moves a centre by 0.1 eV, or by 0.3 for an early metal's d and 0.7 for a metal's p."}, "notes": ["Our DFT code projects the states on free atoms' orbitals, made orthogonal by Löwdin's method, and our own script averages over energy, so counts and shares are approximate.", "A shell's centre is the mean energy of the middle 80% of its filled states, over all its element's atoms, and its marks are the means around their 10% and 90% points. Its count includes its share of the bonds, so a formally empty shell has one too.", "The shares of the highest filled and the lowest empty state are means over any states that are degenerate with them. Those within 0.3 eV can differ, since a flatter band nearby can outweigh that state.", "The rest of the states lies in shells that aren't named, such as most elements' outer s, or in no orbital, as between the atoms. Most metals' empty p shells aren't projected on, so their neighbours' counts and shares take in part of that weight.", "The d shell of La is wide enough to take in part of the neighbours' states, so its weight in the filled states can be too high.", "The f shell of La is empty in the free atom, so its count is mixed in from other states, and its weight in the filled states depends much on the projection.", "r²SCAN puts the empty f levels of La too low, so their share of the lowest empty states can be too high.", "The remaining notes are on the crystal's structure and ground state.", "r²SCAN can choose the wrong magnetic order, or give one to a crystal that really has none."], "caution": "The crystal's structure or ground state is in some doubt; see the notes after the results.", "values": {"filled_shells": {"La 5d": {"electrons_per_atom": 1.7, "centre_eV": null, "lower_mark_eV": null, "upper_mark_eV": -2.6}, "La 4f": {"electrons_per_atom": 0.2, "centre_eV": -2.88, "lower_mark_eV": -4.2, "upper_mark_eV": -1.2}, "Ti 3d": {"electrons_per_atom": 2.6, "centre_eV": -3.32, "lower_mark_eV": null, "upper_mark_eV": -0.2}, "S 3p": {"electrons_per_atom": 4.6, "centre_eV": -3.54, "lower_mark_eV": -4.9, "upper_mark_eV": -2.3}}, "shares_within_0.3_eV_of_the_valence_band_top_percent": {"Ti 3d": 66, "La 5d": 13, "S 3p": 13, "La 4f": 6, "the rest": 3}, "shares_within_0.3_eV_of_the_conduction_band_bottom_percent": {"Ti 3d": 61, "La 5d": 15, "S 3p": 12, "La 4f": 8, "the rest": 5}, "shares_of_the_highest_filled_state_percent": {"Ti 3d": 64, "S 3p": 14, "La 5d": 12, "La 4f": 6, "the rest": 3}, "shares_of_the_lowest_empty_state_percent": {"Ti 3d": 51, "La 5d": 27, "S 3p": 9, "La 4f": 7, "the rest": 5}}, "structure": {"cell": {"a": 10.378, "c": 5.892}, "sites": [["La", "3d", 0.0237, 0.4605, 0], ["La", "3d", 0.3084, 0.2064, 0.4978], ["Ti", "1a", 0, 0, 0.0764], ["Ti", "1b", "1/3", "2/3", 0.583], ["Ti", "1c", "2/3", "1/3", 0.7327], ["S", "1a", 0, 0, 0.6966], ["S", "1b", "1/3", "2/3", 0.203], ["S", "3d", 0.0807, 0.2294, 0.2226], ["S", "3d", 0.1864, 0.7492, 0.7282], ["S", "3d", 0.4266, 0.2473, 0.9674], ["S", "3d", 0.51, 0.0937, 0.5001]], "relaxed_in": "r²SCAN", "starting_structure": "a calculated one from the Alexandria database"}, "ground_state": {"method": "r²SCAN", "program": "our DFT code", "energy_above_hull_meV_per_atom": 16, "magnetic_order": "antiferromagnetic"}, "notes_on_the_results": {"notes": ["Part of La 5d lies far down, among the s bands, which pull its lower mark down to −13.0 eV, and can pull its centre too, which comes out at −4.78 eV, so neither is given as a value.", "Part of Ti 3d lies far down, among the s bands, which pull its lower mark down to −7.3 eV, so that isn't given as a value.", "Energies are from the valence-band top, and states are counted down to −12 eV, or −17 for La 5d, Ti 3d and S 3p. A shell may have gaps between its marks, so its centre is a mean and needn't be a level. Weight in a distant band can pull a mark far out, and the centre too.", "The remaining notes are on the crystal's structure and ground state.", "Without a U, the gap in r²SCAN of a compound with moments on an open d shell can be several times too narrow."]}, "run_times": {"this_property": ["Our DFT code, r²SCAN single point with density of states (46 atoms, 48 k-points, 245-point k-mesh for the density of states, spin-polarised): 7.8 min on 16 vCPUs (AMD EPYC)."]}}